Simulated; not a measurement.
{"formula": "TaV2Ga2", "space_group": "C2/m", "property": "orbital make-up of the electronic states", "method": {"name": "r²SCAN, with Löwdin's projections of the states", "program": "our DFT code", "known_error": "In our tests on 61 crystals, our DFT code and VASP agreed within 0.05 eV on a centre and 1 point on a share nine times in ten, but another choice of orbitals often changes a share by 10 to 60% of itself, and typically moves a centre by 0.1 eV, or by 0.3 for an early metal's d and 0.7 for a metal's p."}, "notes": ["Our DFT code projects the states on free atoms' orbitals, made orthogonal by Löwdin's method, and our own script averages over energy, so counts and shares are approximate.", "A shell's centre is the mean energy of the middle 80% of its filled states, over all its element's atoms, and its marks are the means around their 10% and 90% points. Its count includes its share of the bonds, so a formally empty shell has one too.", "Energies are from the Fermi level, and states are counted down to −17 eV. A shell may have gaps between its marks, so its centre is a mean and needn't be a level. Weight in a distant band can pull a mark far out, and the centre too.", "Densities of states are of both spins, and are converged to about 5%, except beside narrow peaks and in dips. Those at the Fermi level are averaged over about 0.1 eV, so beside a steep edge they take in its tail.", "The rest of the states lies in shells that aren't named, such as most elements' outer s, or in no orbital, as between the atoms. Most metals' empty p shells aren't projected on, so their neighbours' counts and shares take in part of that weight.", "These states are calculated without spin–orbit coupling, which would split Ta 5d."], "values": {"filled_shells": {"Ta 5d": {"electrons_per_atom": 4.1, "centre_eV": -2.11, "lower_mark_eV": -5.2, "upper_mark_eV": -0.6}, "V 3d": {"electrons_per_atom": 3.9, "centre_eV": -1.4, "lower_mark_eV": -3.7, "upper_mark_eV": -0.3}, "Ga 4s": {"electrons_per_atom": 1.1, "centre_eV": -6.91, "lower_mark_eV": -9.4, "upper_mark_eV": -2.8}, "Ga 4p": {"electrons_per_atom": 2.4, "centre_eV": -3.22, "lower_mark_eV": -7.3, "upper_mark_eV": -0.8}}, "states_at_the_fermi_level_per_eV_per_atom": 0.5, "mean_states_per_eV_per_atom_in_ranges_from_the_fermi_level": {"−1.5 to 0 eV": 1.05, "−0.3 to 0 eV": 0.67, "0 to 0.3 eV": 0.39, "0 to 1.5 eV": 0.61}, "shares_at_the_fermi_level_percent": {"V 3d": 68, "Ta 5d": 20, "Ga 4p": 9, "Ga 4s": 1, "the rest": 3}, "states_at_the_fermi_level_per_eV_per_atom_of_its_element": {"Ta 5d": 0.49, "V 3d": 0.85, "Ga 4s": 0.013, "Ga 4p": 0.11}}, "structure": {"cell": {"a": 8.975, "b": 3.417, "c": 6.569, "beta": 132.66}, "sites": [["Ta", "2a", 0, 0, 0], ["V", "4i", 0.4001, 0, 0.6133], ["Ga", "4i", 0.1853, 0, 0.7724]], "relaxed_in": "r²SCAN", "starting_structure": "a calculated one from the Alexandria database"}, "ground_state": {"method": "r²SCAN", "program": "our DFT code", "energy_above_hull_meV_per_atom": 101, "magnetic_order": "none"}, "notes_on_the_results": {"notes": ["Within 1.5 eV of the Fermi level the density of states, per eV and atom and averaged over about 0.1 eV, is highest (1.32) at −0.60 eV. It stays above half of that from −1.88 to −0.08 eV, which reaches beyond those 1.5 eV. Within 1.5 eV of the Fermi level it is lowest (0.36) at +0.30 eV."]}, "run_times": {"this_property": ["Our DFT code, r²SCAN single point with density of states (5 atoms, 12×12×12 k-mesh, 22×22×22 k-mesh for the density of states): 52 s on 16 vCPUs (Intel Xeon)."]}}